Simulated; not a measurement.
{"formula": "Li3In3CrCl8", "space_group": "C2/m", "property": "effective masses", "method": {"name": "r²SCAN+U without spin–orbit coupling or phonons, as the bare bands' conductivity masses, averaged over each edge's carriers at 300 K", "program": "The DFT code and BoltzTraP2 26.3.1"}, "notes": ["A carrier's mass is the harmonic mean over directions.", "The distance to the next band is the least at one k-point, among the states within 0.1 eV of the edge.", "A density-of-states mass is that of one band with both spins which would hold as many carriers.", "Spin–orbit coupling on its heavy atoms can change the masses markedly.", "The moments are held in their order, which a real crystal may have lost at 300 K. Another order, even of nearly the same energy, can halve or double a heavy mass.", "These masses can depend strongly on the U, and with the same U two codes differed by a quarter in one of our tests. Real carriers in such a crystal may hop as small polarons, which are left out.", "The remaining notes are on the crystal's structure and ground state.", "In our tests on five chlorides and bromides, the gap in r²SCAN with a U was up to 1.5 eV too narrow.", "r²SCAN+U can choose the wrong magnetic order, or give one to a crystal that really has none.", "With a U, an order of the d orbitals can distort a crystal far more than it really does."], "caution": "Some of these results are doubtful; see the notes after them.", "structure": {"cell": {"a": 13.232, "b": 7.399, "c": 8.602, "beta": 120.61}, "sites": [["Li", "2a", 0, 0, 0], ["Li", "4e", 0.25, 0.25, 0], ["In", "2d", 0, 0.5, 0.5], ["In", "4f", 0.25, 0.25, 0.5], ["Cr", "2b", 0, 0.5, 0], ["Cl", "4i", 0.2297, 0, 0.1873], ["Cl", "4i", 0.2542, 0, 0.795], ["Cl", "8j", 0.0168, 0.2638, 0.8179]], "relaxed_in": "r²SCAN+U (U = 1 eV on Cr)", "starting_structure": "a calculated one from the Alexandria database"}, "values": {"electron_mass_mₑ": 0.44, "electron_masses_by_direction_mₑ": {"along b": 0.39, "at 6° from a": 0.4, "at 6° from the normal to the ab plane": 0.54}, "electron_density_of_states_mass_mₑ": 0.38, "effective_density_of_conduction_states_at_300_K_per_cm3": 5.9e+18, "conduction_bottom_at": "Γ", "distance_to_the_next_conduction_band_of_its_spin_eV": 0.84, "distance_to_the_conduction_bottom_of_the_other_spin_eV": 0.01, "hole_mass_mₑ": 6.5, "hole_masses_by_direction_mₑ": {"at 2° from a": 3.0, "along b": 12, "at 2° from the normal to the ab plane": 26}, "hole_density_of_states_mass_mₑ": 3.9, "effective_density_of_valence_states_at_300_K_per_cm3": 2e+20, "valence_top_at": "Γ", "distance_to_the_next_valence_band_of_its_spin_eV": 0.76, "distance_to_the_valence_top_of_the_other_spin_eV": 1.07}, "ground_state": {"method": "r²SCAN+U", "program": "dft", "energy_above_hull_meV_per_atom": 54, "magnetic_order": "ferromagnetic", "kind_of_order_is_decided_in_this_method": false}, "notes_on_the_results": {"notes": ["The gap of these bands, 0.72 eV, is well under HSE06's, 1.60, but HSE06 can overstate the gaps of such compounds, so either may be the nearer.", "The remaining notes are on the crystal's structure and ground state.", "The crystal's relaxation began in space group R-3m with 15 atoms in the primitive cell, and didn't keep that symmetry.", "The magnetic order is undecided, since the lowest states are too close to rank with confidence. The spins lie 7.4 Å or more apart and hardly couple, so they would be paramagnetic at all but the lowest temperatures."], "on_the_method": {"known_error": "We have no test on magnets or on bands as narrow as its holes', whose masses depend strongly on the functional and the U, and whose real carriers often hop as small polarons."}}, "run_times": {"this_property": ["r²SCAN+U single point with band energies, 6 runs (15 atoms, 120 k-points, spin-polarised): from 24 s (bands at 58 k-points) to 2.0 min (bands at 268 k-points) on 16 vCPUs (Intel Xeon), summing to 6.5 min.", "BoltzTraP2, band interpolation and Boltzmann transport (15 atoms, 3 bands, 501 irreducible k-points): 11 s on 4 vCPUs (AMD EPYC).", "Together these used 1.7 vCPU-hours."]}}